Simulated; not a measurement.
{"formula": "Sr2ZnO3", "space_group": "Pnma", "property": "shifts of the vibrations at Γ with pressure", "method": {"name": "harmonic modes at Γ, from force constants by perturbation theory in r²SCAN, in cells with 2% less and more volume, with the shape and atoms relaxed", "program": "The DFT code, with our own scripts for the modes and their slopes", "known_error": "In our tests on 14 insulators without moments, half of 62 measured slopes, all under 10 cm⁻¹ per GPa, were met within 0.4, and nine in ten within 1.1."}, "notes": ["A Grüneisen parameter is −d ln ν/d ln V, and a slope is that times the frequency over the bulk modulus, both at zero pressure and 0 K.", "In our tests, two codes' Grüneisen parameters differed by up to 0.15 for lines above 170 cm⁻¹, and mostly by up to 0.4 for those from 90 to 150, and none under 90 was compared. For a line near 90 cm⁻¹ that pressure softens fast, they were −5.9 and −4.4.", "Polar modes are taken at their transverse frequencies.", "The remaining notes are on the crystal's structure and ground state.", "The gap in r²SCAN is typically 20 to 30% too narrow, by our tests."], "structure": {"cell": {"a": 7.222, "b": 3.485, "c": 13.917}, "sites": [["Sr", "4c", 0.0912, 0.25, 0.2175], ["Sr", "4c", 0.2196, 0.25, 0.9514], ["Zn", "4c", 0.1121, 0.25, 0.6248], ["O", "4c", 0.0197, 0.25, 0.4], ["O", "4c", 0.1655, 0.25, 0.7667], ["O", "4c", 0.363, 0.25, 0.5711]], "relaxed_in": "r²SCAN", "starting_structure": "a guess, made by putting other elements into another crystal's structure, and relaxing or resizing it with learned potentials"}, "values": {"highest_mode_slope_cm-1_per_GPa": 5.0, "highest_mode_gruneisen_parameter": 0.9, "least_gruneisen_parameter_of_modes_from_50_cm-1": 0.41, "modes": [{"frequency_cm-1": 57, "symmetry": "Ag", "allowed_in": "Raman", "gruneisen_parameter": 0.5, "slope_cm-1_per_GPa": 0.3, "kinetic_energy_and_motion": "Sr 67%, Zn 20%"}, {"frequency_cm-1": 68, "symmetry": "Au", "allowed_in": "neither Raman nor infrared", "gruneisen_parameter": 1.4, "slope_cm-1_per_GPa": 1.0, "kinetic_energy_and_motion": "Sr 73%"}, {"frequency_cm-1": 69, "symmetry": "B1g", "allowed_in": "Raman", "gruneisen_parameter": 2.1, "slope_cm-1_per_GPa": 1.5, "kinetic_energy_and_motion": "Sr 60%, Zn 27%"}, {"frequency_cm-1": 84, "symmetry": "B1u", "allowed_in": "infrared", "gruneisen_parameter": 1.2, "slope_cm-1_per_GPa": 1.1, "kinetic_energy_and_motion": "Sr 71%, Zn 21%"}, {"frequency_cm-1": 88, "symmetry": "B2g", "allowed_in": "Raman", "gruneisen_parameter": 2.8, "slope_cm-1_per_GPa": 2.6, "kinetic_energy_and_motion": "Sr 53%, Zn 41%"}, {"frequency_cm-1": 102, "symmetry": "B3g", "allowed_in": "Raman", "gruneisen_parameter": 1.9, "slope_cm-1_per_GPa": 2.1, "kinetic_energy_and_motion": "Sr 80%"}, {"frequency_cm-1": 103, "symmetry": "B2u", "allowed_in": "infrared", "gruneisen_parameter": 2.2, "slope_cm-1_per_GPa": 2.4, "kinetic_energy_and_motion": "Sr 86%"}, {"frequency_cm-1": 105, "symmetry": "B1g", "allowed_in": "Raman", "gruneisen_parameter": 1.7, "slope_cm-1_per_GPa": 1.9, "kinetic_energy_and_motion": "Sr 92%"}, {"frequency_cm-1": 108, "symmetry": "Ag", "allowed_in": "Raman", "gruneisen_parameter": 1.9, "slope_cm-1_per_GPa": 2.1, "kinetic_energy_and_motion": "Sr 57%, Zn 36%"}, {"frequency_cm-1": 109, "symmetry": "B2g", "allowed_in": "Raman", "gruneisen_parameter": 2.0, "slope_cm-1_per_GPa": 2.3, "kinetic_energy_and_motion": "Sr 80%"}, {"frequency_cm-1": 113, "symmetry": "B3u", "allowed_in": "infrared", "gruneisen_parameter": 2.9, "slope_cm-1_per_GPa": 3.4, "kinetic_energy_and_motion": "Sr 55%, Zn 34%"}, {"frequency_cm-1": 121, "symmetry": "B3g", "allowed_in": "Raman", "gruneisen_parameter": 2.2, "slope_cm-1_per_GPa": 2.8, "kinetic_energy_and_motion": "Sr 99%"}, {"frequency_cm-1": 122, "symmetry": "Au", "allowed_in": "neither Raman nor infrared", "gruneisen_parameter": 2.3, "slope_cm-1_per_GPa": 2.9, "kinetic_energy_and_motion": "Sr 100%"}, {"frequency_cm-1": 124, "symmetry": "Ag", "allowed_in": "Raman", "gruneisen_parameter": 1.4, "slope_cm-1_per_GPa": 1.8, "kinetic_energy_and_motion": "Sr 93%"}, {"frequency_cm-1": 129, "symmetry": "B3u", "allowed_in": "infrared", "gruneisen_parameter": 1.6, "slope_cm-1_per_GPa": 2.2, "kinetic_energy_and_motion": "Sr 94%"}, {"frequency_cm-1": 131, "symmetry": "B3u", "allowed_in": "infrared", "gruneisen_parameter": 2.1, "slope_cm-1_per_GPa": 2.9, "kinetic_energy_and_motion": "Sr 77%"}, {"frequency_cm-1": 134, "symmetry": "Au", "allowed_in": "neither Raman nor infrared", "gruneisen_parameter": 1.2, "slope_cm-1_per_GPa": 1.7, "kinetic_energy_and_motion": "Zn 74%, Sr 17%"}, {"frequency_cm-1": 140, "symmetry": "B3g", "allowed_in": "Raman", "gruneisen_parameter": 0.8, "slope_cm-1_per_GPa": 1.1, "kinetic_energy_and_motion": "Zn 76%, Sr 15%"}, {"frequency_cm-1": 141, "symmetry": "B2g", "allowed_in": "Raman", "gruneisen_parameter": 0.8, "slope_cm-1_per_GPa": 1.2, "kinetic_energy_and_motion": "Sr 52%, Zn 40%"}, {"frequency_cm-1": 150, "symmetry": "B1u", "allowed_in": "infrared", "gruneisen_parameter": 1.4, "slope_cm-1_per_GPa": 2.2, "kinetic_energy_and_motion": "Sr 56%, Zn 37%"}, {"frequency_cm-1": 152, "symmetry": "B2u", "allowed_in": "infrared", "gruneisen_parameter": 1.0, "slope_cm-1_per_GPa": 1.5, "kinetic_energy_and_motion": "Zn 58%, Sr 36%"}, {"frequency_cm-1": 154, "symmetry": "Ag", "allowed_in": "Raman", "gruneisen_parameter": 1.1, "slope_cm-1_per_GPa": 1.8, "kinetic_energy_and_motion": "Sr 65%, Zn 29%"}, {"frequency_cm-1": 157, "symmetry": "B1g", "allowed_in": "Raman", "gruneisen_parameter": 0.9, "slope_cm-1_per_GPa": 1.4, "kinetic_energy_and_motion": "Zn 59%, Sr 35%"}, {"frequency_cm-1": 167, "symmetry": "B1u", "allowed_in": "infrared", "gruneisen_parameter": 2.4, "slope_cm-1_per_GPa": 4.1, "kinetic_energy_and_motion": "Zn 46%, Sr 30%, O 24%"}, {"frequency_cm-1": 170, "symmetry": "Ag", "allowed_in": "Raman", "gruneisen_parameter": 1.97, "slope_cm-1_per_GPa": 3.5, "kinetic_energy_and_motion": "Zn 45%, Sr 39%, O 16%"}, {"frequency_cm-1": 174, "symmetry": "B2g", "allowed_in": "Raman", "gruneisen_parameter": 1.32, "slope_cm-1_per_GPa": 2.4, "kinetic_energy_and_motion": "Sr 62%, Zn 27%"}, {"frequency_cm-1": 178, "symmetry": "B3u", "allowed_in": "infrared", "gruneisen_parameter": 0.65, "slope_cm-1_per_GPa": 1.2, "kinetic_energy_and_motion": "Zn 50%, Sr 41%"}, {"frequency_cm-1": 179, "symmetry": "B1u", "allowed_in": "infrared", "gruneisen_parameter": 1.98, "slope_cm-1_per_GPa": 3.7, "kinetic_energy_and_motion": "Sr 86%"}, {"frequency_cm-1": 189, "symmetry": "B3u", "allowed_in": "infrared", "gruneisen_parameter": 2.1, "slope_cm-1_per_GPa": 4.1, "kinetic_energy_and_motion": "Sr 52%, O 27%, Zn 21%"}, {"frequency_cm-1": 190, "symmetry": "B2g", "allowed_in": "Raman", "gruneisen_parameter": 2.18, "slope_cm-1_per_GPa": 4.3, "kinetic_energy_and_motion": "Sr 62%, Zn 26%"}, {"frequency_cm-1": 205, "symmetry": "B1u", "allowed_in": "infrared", "gruneisen_parameter": 1.37, "slope_cm-1_per_GPa": 2.9, "kinetic_energy_and_motion": "Sr 61%, O 33%"}, {"frequency_cm-1": 209, "symmetry": "Ag", "allowed_in": "Raman", "gruneisen_parameter": 2.22, "slope_cm-1_per_GPa": 4.8, "kinetic_energy_and_motion": "Sr 60%, O 25%"}, {"frequency_cm-1": 215, "symmetry": "B2g", "allowed_in": "Raman", "gruneisen_parameter": 1.09, "slope_cm-1_per_GPa": 2.4, "kinetic_energy_and_motion": "Sr 68%, Zn 21%"}, {"frequency_cm-1": 243, "symmetry": "B1u", "allowed_in": "infrared", "gruneisen_parameter": 0.41, "slope_cm-1_per_GPa": 1.0, "kinetic_energy_and_motion": "O 55%, Sr 22%, Zn 22%"}, {"frequency_cm-1": 253, "symmetry": "B2u", "allowed_in": "infrared", "gruneisen_parameter": 1.59, "slope_cm-1_per_GPa": 4.2, "kinetic_energy_and_motion": "O 91%"}, {"frequency_cm-1": 256, "symmetry": "B1g", "allowed_in": "Raman", "gruneisen_parameter": 1.6, "slope_cm-1_per_GPa": 4.3, "kinetic_energy_and_motion": "O 90%"}, {"frequency_cm-1": 264, "symmetry": "B3u", "allowed_in": "infrared", "gruneisen_parameter": 0.44, "slope_cm-1_per_GPa": 1.2, "kinetic_energy_and_motion": "O 86%"}, {"frequency_cm-1": 269, "symmetry": "Au", "allowed_in": "neither Raman nor infrared", "gruneisen_parameter": 1.68, "slope_cm-1_per_GPa": 4.7, "kinetic_energy_and_motion": "O 88%"}, {"frequency_cm-1": 272, "symmetry": "B2u", "allowed_in": "infrared", "gruneisen_parameter": 1.7, "slope_cm-1_per_GPa": 4.8, "kinetic_energy_and_motion": "O 87%"}, {"frequency_cm-1": 276, "symmetry": "B2g", "allowed_in": "Raman", "gruneisen_parameter": 1.59, "slope_cm-1_per_GPa": 4.6, "kinetic_energy_and_motion": "O 90%"}, {"frequency_cm-1": 278, "symmetry": "B3g", "allowed_in": "Raman", "gruneisen_parameter": 1.59, "slope_cm-1_per_GPa": 4.6, "kinetic_energy_and_motion": "O 96%"}, {"frequency_cm-1": 280, "symmetry": "B1g", "allowed_in": "Raman", "gruneisen_parameter": 1.67, "slope_cm-1_per_GPa": 4.9, "kinetic_energy_and_motion": "O 94%"}, {"frequency_cm-1": 284, "symmetry": "Au", "allowed_in": "neither Raman nor infrared", "gruneisen_parameter": 1.31, "slope_cm-1_per_GPa": 3.9, "kinetic_energy_and_motion": "O 98%"}, {"frequency_cm-1": 286, "symmetry": "B3g", "allowed_in": "Raman", "gruneisen_parameter": 1.39, "slope_cm-1_per_GPa": 4.2, "kinetic_energy_and_motion": "O 96%"}, {"frequency_cm-1": 286, "symmetry": "B1u", "allowed_in": "infrared", "gruneisen_parameter": 1.67, "slope_cm-1_per_GPa": 5.0, "kinetic_energy_and_motion": "O 79%"}, {"frequency_cm-1": 292, "symmetry": "Ag", "allowed_in": "Raman", "gruneisen_parameter": 1.44, "slope_cm-1_per_GPa": 4.4, "kinetic_energy_and_motion": "O 78%, Zn 16%"}, {"frequency_cm-1": 292, "symmetry": "B3u", "allowed_in": "infrared", "gruneisen_parameter": 1.64, "slope_cm-1_per_GPa": 5.0, "kinetic_energy_and_motion": "O 83%"}, {"frequency_cm-1": 304, "symmetry": "Ag", "allowed_in": "Raman", "gruneisen_parameter": 1.25, "slope_cm-1_per_GPa": 3.9, "kinetic_energy_and_motion": "O 89%"}, {"frequency_cm-1": 319, "symmetry": "Ag", "allowed_in": "Raman", "gruneisen_parameter": 1.71, "slope_cm-1_per_GPa": 5.7, "kinetic_energy_and_motion": "O 91%"}, {"frequency_cm-1": 328, "symmetry": "B2g", "allowed_in": "Raman", "gruneisen_parameter": 1.16, "slope_cm-1_per_GPa": 4.0, "kinetic_energy_and_motion": "O 79%"}, {"frequency_cm-1": 346, "symmetry": "B3u", "allowed_in": "infrared", "gruneisen_parameter": 1.43, "slope_cm-1_per_GPa": 5.2, "kinetic_energy_and_motion": "O 83%, Zn 15%; stretches Zn–O"}, {"frequency_cm-1": 376, "symmetry": "B1u", "allowed_in": "infrared", "gruneisen_parameter": 1.21, "slope_cm-1_per_GPa": 4.7, "kinetic_energy_and_motion": "O 79%, Zn 20%; stretches Zn–O"}, {"frequency_cm-1": 389, "symmetry": "Ag", "allowed_in": "Raman", "gruneisen_parameter": 0.9, "slope_cm-1_per_GPa": 3.6, "kinetic_energy_and_motion": "O 86%"}, {"frequency_cm-1": 389, "symmetry": "B2g", "allowed_in": "Raman", "gruneisen_parameter": 0.94, "slope_cm-1_per_GPa": 3.8, "kinetic_energy_and_motion": "O 94%"}, {"frequency_cm-1": 398, "symmetry": "B3u", "allowed_in": "infrared", "gruneisen_parameter": 1.31, "slope_cm-1_per_GPa": 5.4, "kinetic_energy_and_motion": "O 87%; stretches Zn–O"}, {"frequency_cm-1": 400, "symmetry": "Au", "allowed_in": "neither Raman nor infrared", "gruneisen_parameter": 2.3, "slope_cm-1_per_GPa": 9.6, "kinetic_energy_and_motion": "O 91%; stretches Zn–O"}, {"frequency_cm-1": 401, "symmetry": "B2u", "allowed_in": "infrared", "gruneisen_parameter": 2.28, "slope_cm-1_per_GPa": 9.5, "kinetic_energy_and_motion": "O 91%; stretches Zn–O"}, {"frequency_cm-1": 413, "symmetry": "B3g", "allowed_in": "Raman", "gruneisen_parameter": 2.31, "slope_cm-1_per_GPa": 9.9, "kinetic_energy_and_motion": "O 92%; stretches Zn–O"}, {"frequency_cm-1": 413, "symmetry": "B1g", "allowed_in": "Raman", "gruneisen_parameter": 2.29, "slope_cm-1_per_GPa": 9.9, "kinetic_energy_and_motion": "O 92%; stretches Zn–O"}, {"frequency_cm-1": 423, "symmetry": "Ag", "allowed_in": "Raman", "gruneisen_parameter": 1.08, "slope_cm-1_per_GPa": 4.8, "kinetic_energy_and_motion": "O 91%; stretches Zn–O"}, {"frequency_cm-1": 431, "symmetry": "B1u", "allowed_in": "infrared", "gruneisen_parameter": 0.9, "slope_cm-1_per_GPa": 4.0, "kinetic_energy_and_motion": "O 96%"}, {"frequency_cm-1": 447, "symmetry": "B2g", "allowed_in": "Raman", "gruneisen_parameter": 1.01, "slope_cm-1_per_GPa": 4.7, "kinetic_energy_and_motion": "O 94%"}, {"frequency_cm-1": 451, "symmetry": "B3u", "allowed_in": "infrared", "gruneisen_parameter": 0.93, "slope_cm-1_per_GPa": 4.3, "kinetic_energy_and_motion": "O 88%"}, {"frequency_cm-1": 471, "symmetry": "B1u", "allowed_in": "infrared", "gruneisen_parameter": 1.16, "slope_cm-1_per_GPa": 5.7, "kinetic_energy_and_motion": "O 95%; stretches Zn–O"}, {"frequency_cm-1": 500, "symmetry": "B1u", "allowed_in": "infrared", "gruneisen_parameter": 0.91, "slope_cm-1_per_GPa": 4.8, "kinetic_energy_and_motion": "O 96%; stretches Zn–O"}, {"frequency_cm-1": 518, "symmetry": "B3u", "allowed_in": "infrared", "gruneisen_parameter": 1.0, "slope_cm-1_per_GPa": 5.4, "kinetic_energy_and_motion": "O 97%; stretches Zn–O"}, {"frequency_cm-1": 519, "symmetry": "B2g", "allowed_in": "Raman", "gruneisen_parameter": 0.89, "slope_cm-1_per_GPa": 4.8, "kinetic_energy_and_motion": "O 94%; stretches Zn–O"}, {"frequency_cm-1": 525, "symmetry": "B2g", "allowed_in": "Raman", "gruneisen_parameter": 0.92, "slope_cm-1_per_GPa": 5.0, "kinetic_energy_and_motion": "O 88%; stretches Zn–O"}, {"frequency_cm-1": 530, "symmetry": "Ag", "allowed_in": "Raman", "gruneisen_parameter": 0.9, "slope_cm-1_per_GPa": 5.0, "kinetic_energy_and_motion": "O 95%; stretches Zn–O"}], "bulk_modulus_GPa": 96, "percent_change_of_axes_for_1_percent_of_volume": {"a": 0.28, "b": 0.3, "c": 0.42}}, "ground_state": {"method": "r²SCAN", "program": "dft", "energy_above_hull_meV_per_atom": 6, "magnetic_order": "none"}, "notes_on_the_results": {"notes": ["A separate calculation of its harmonic spectrum, by frozen waves, found no imaginary mode at its own wavevectors."]}, "run_times": {"this_property": ["r²SCAN relaxation in a fixed cell, 6 runs (24 atoms, 112 k-points): from 13 s (1 step) to 37 s (5 steps) on 16 vCPUs (AMD EPYC), summing to 2.2 min.", "r²SCAN DFPT Γ-point phonons with their ground state, 3 runs (24 atoms, 30 k-points): 42 to 60 s each on 16 vCPUs (AMD EPYC), summing to 2.5 min.", "Together these used 76 vCPU-minutes."]}}